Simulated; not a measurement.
{"formula": "AgIn2S4", "space_group": "Fd-3m", "property": "band gap", "method": {"name": "HSE06, without phonons or spin–orbit coupling", "program": "dft", "known_error": "In our tests HSE06 closed several narrow gaps, of up to 0.3 eV, and an optical one of 0.75 eV. A zero can also be false where the real crystal has a lower symmetry."}, "notes": ["The calculation keeps the crystal's symmetry, so it could miss a gap that needs orbitals or charges to order, or atoms to pair."], "values": {"band_gap_eV": 0.0, "band_gap_with_spin_orbit_eV": null}, "structure": {"origin_choice": 2, "cell": {"a": 10.816}, "sites": [["Ag", "8a", 0.125, 0.125, 0.125], ["In", "16d", 0.5, 0.5, 0.5], ["S", "32e", 0.2576, 0.2576, 0.2576]], "relaxed_in": "r²SCAN", "starting_structure": "a calculated one from the Alexandria database"}, "ground_state": {"method": "r²SCAN", "program": "dft", "energy_above_hull_meV_per_atom": 96, "band_gap_eV": 0.0, "magnetic_order": "none"}, "notes_on_the_results": {"notes": ["HSE06 with spin–orbit coupling wasn't run, since so plain a metal would have no gap with it either."]}, "run_times": {"this_property": ["HSE06 single point with band energies (14 atoms, 4×4×4 k-mesh, bands at 2 k-points): 29 s on 16 vCPUs (AMD EPYC).", "HSE06 single point (14 atoms, 4×4×4 k-mesh): 22 s on 16 vCPUs (AMD EPYC).", "Together these used 14 vCPU-minutes."]}}